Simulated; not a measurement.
{"formula": "Na2PtH4", "space_group": "I4/mmm", "property": "Seebeck coefficient against doping and temperature", "of": {"carriers": "electrons"}, "method": {"name": "Boltzmann equation at a constant relaxation time, on HSE06's bands with spin–orbit coupling, as our own script fitted them to its levels and r²SCAN's", "program": "The DFT code and BoltzTraP2 26.3.1", "known_error": "In our only tests with gaps over 1 eV in r²SCAN, on three oxides and TiCoSb, whose gaps reach 2.2 eV, it fell short of all 14 measured coefficients, typically by a third."}, "notes": ["BoltzTraP2 interpolated the bands from 104 k-points that symmetry leaves distinct, and misses further points near the edges by about 1 meV.", "Each mass is that of one parabolic band with as many electrons and the same conductivity or Seebeck coefficient.", "The values without an axis are for grains of all orientations side by side.", "While one sign of carrier conducts, the coefficient depends on how the relaxation time changes with energy, and not on its length. The second set of values has scattering in proportion to the density of states, which in doped crystals missed measurements by more, nearly always falling short, and sometimes had the wrong sign.", "The highest power factor is sought among the dopings of 10¹⁷ to 10²¹ per cm³ that give the coefficient the carriers' own sign, and leave the Fermi level within 0.5 eV of the gap.", "Doping only moves the Fermi level in the static crystal's bands, which is crude at 10²¹ per cm³. Phonon drag and polarons are left out, and whether the crystal can be so doped or so heated isn't calculated.", "The remaining notes are on the crystal's structure and ground state.", "The gap in r²SCAN is typically 20 to 30% too narrow, by our tests.", "With spin–orbit coupling a gap in r²SCAN is usually too narrow, so it needn't be nearer the real one than the gap without."], "caution": "Some of these results are doubtful; see the notes after them.", "structure": {"cell": {"a": 5.209, "c": 6.627}, "sites": [["Na", "4d", 0, 0.5, 0.25], ["Pt", "2a", 0, 0, 0], ["H", "8h", 0.2231, 0.2231, 0]], "relaxed_in": "r²SCAN", "starting_structure": "a measured one, of the deuterated compound, from the Crystallography Open Database"}, "values": {"net_doping_per_cm3": [1e+18, 1e+19, 1e+20, 1e+21], "seebeck_coefficient_microvolt_per_K": {"300 K": [-417, -225, -74, null], "600 K": [-506, -310, -133, null], "900 K": [-559, -362, -176, null]}, "seebeck_coefficient_with_scattering_by_density_of_states_microvolt_per_K": {"300 K": [-370, -184, -51, null], "600 K": [-460, -266, -98, null], "900 K": [-512, -316, -136, null]}, "seebeck_coefficient_by_axis_microvolt_per_K": {"a": {"300 K": [-417, -225, -74, null], "600 K": [-506, -310, -133, null], "900 K": [-559, -362, -176, null]}, "c": {"300 K": [-417, -225, -74, null], "600 K": [-506, -310, -132, null], "900 K": [-559, -362, -175, null]}}, "conductivity_over_relaxation_time_1e18_per_ohm_m_s": {"300 K": [0.052, 0.52, 5.2, null], "600 K": [0.052, 0.52, 5.1, null], "900 K": [0.051, 0.51, 5.1, null]}, "conductivity_over_relaxation_time_by_axis_1e18_per_ohm_m_s": {"a": {"300 K": [0.043, 0.43, 4.2, null], "600 K": [0.042, 0.42, 4.2, null], "900 K": [0.042, 0.42, 4.1, null]}, "c": {"300 K": [0.072, 0.72, 7.1, null], "600 K": [0.071, 0.71, 7.0, null], "900 K": [0.071, 0.7, 7.0, null]}}, "fermi_level_above_the_conduction_band_bottom_eV": {"300 K": [-0.06, 0.01, 0.14, null], "600 K": [-0.17, -0.05, 0.12, null], "900 K": [-0.31, -0.13, 0.1, null]}, "conductivity_mass_in_electron_masses": {"300 K": [0.54, 0.54, 0.55, null], "600 K": [0.54, 0.54, 0.55, null], "900 K": [0.55, 0.55, 0.55, null]}, "seebeck_mass_in_electron_masses": {"300 K": [0.55, 0.55, 0.55, null], "600 K": [0.55, 0.55, 0.55, null], "900 K": [0.55, 0.55, 0.56, null]}, "highest_power_factor_over_relaxation_time_1e10_W_per_m_K2_s": {"300 K": 3.2, "600 K": 9.1, "900 K": 17}, "doping_at_that_power_factor_per_cm3": {"300 K": 4e+19, "600 K": 1e+20, "900 K": 2e+20}, "seebeck_coefficient_at_that_power_factor_microvolt_per_K": {"300 K": -132, "600 K": -133, "900 K": -131}, "gap_of_these_bands_eV": 2.95}, "ground_state": {"method": "r²SCAN", "program": "dft", "energy_above_hull_meV_per_atom": 0, "magnetic_order": "none"}, "notes_on_the_results": {"notes": ["The bands are r²SCAN's, corrected by a fit to HSE06's own levels at 60 k-points. Near the edges the fit misses a point that is left out of it by about 3 meV, on average.", "The bands have a gap of 2.95 eV, against a gap of 2.28 eV in r²SCAN with spin–orbit coupling.", "Within 0.3 eV of their bottom, the conduction bands have minima at the zone-boundary point k = (0, 0, 1) (one valley). Here k is in the reciprocal axes of the conventional cell. Valleys with a barrier of under 15 meV between them count as one.", "A null Seebeck coefficient at one doping is where the Fermi level would lie over 0.5 eV beyond the gap, which wasn't calculated."]}, "run_times": {"this_property": ["r²SCAN+SOC single point with band energies, 2 runs (7 atoms, 5×5×5 k-mesh): 6 s (bands at 61 k-points) and 11 s (bands at 50 k-points) on 16 vCPUs.", "r²SCAN+SOC single point with band energies, 3 runs (7 atoms, 5×5×5 k-mesh): from 6 s (bands at 4 k-points) to 7 s (bands at 12 k-points) on 4 vCPUs (Intel Xeon), summing to 20 s.", "Gaussian-process model of a hybrid's correction to the bands, 3 runs: 1 to 2 s each on 4 vCPUs (AMD EPYC), summing to 4 s.", "HSE06+SOC single point with band energies, 2 runs (7 atoms, 75 k-points, light settings): 18 s (bands at 28 k-points) and 22 s (bands at 20 k-points) on 16 vCPUs (AMD EPYC).", "BoltzTraP2, band interpolation and Boltzmann transport (7 atoms, 5 bands, 104 irreducible k-points): 5 s on 4 vCPUs (AMD EPYC).", "BoltzTraP2, band interpolation and search for valleys (7 atoms, 5 bands, 104 irreducible k-points): 3 s on 4 vCPUs (AMD EPYC).", "Together these used 17 vCPU-minutes."]}}